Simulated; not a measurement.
{"formula": "C3H4N6O", "space_group": "P2_1/c", "property": "band gap under pressure", "method": {"name": "r²SCAN+rVV10, from cells of slightly less and more volume with the shape and atoms relaxed, at 0 K", "program": "dft", "known_error": "In our tests of r²SCAN on nine mostly stiff crystals without moments, the gap's dE/d ln V was on average 1.0 eV from the measured one and its dE/dP 7 meV per GPa, though a soft crystal's error per GPa can be many times that."}, "notes": ["Its molecules, chains or layers are only weakly bound to one another, so the modulus, and any slope per GPa, is rough.", "The remaining notes are on the crystal's structure and ground state.", "In a crystal of molecules, the gap in r²SCAN+rVV10 was typically 35 to 45% narrower than by G₀W₀ in our tests."], "caution": "Some of these results are doubtful; see the notes after them.", "values": {"gap_slope_with_pressure_meV_per_GPa": -45.1, "gap_slope_with_log_volume_eV": 0.7, "least_direct_gap_slope_with_log_volume_eV": 0.55, "hydrostatic_bulk_modulus_GPa": 15.5}, "structure": {"cell": {"a": 5.944, "b": 7.892, "c": 11.443, "beta": 98.67}, "sites": [["C", "4e", 0.0304, 0.1366, 0.3909], ["C", "4e", 0.2732, 0.6849, 0.5813], ["C", "4e", 0.3328, 0.7187, 0.2001], ["H", "4e", 0.2677, 0.5483, 0.5928], ["H", "4e", 0.3614, 0.6976, 0.7767], ["H", "4e", 0.3874, 0.7174, 0.5187], ["H", "4e", 0.4797, 0.6358, 0.2005], ["O", "4e", 0.2855, 0.0286, 0.8569], ["N", "4e", 0.0455, 0.7502, 0.039], ["N", "4e", 0.1091, 0.2329, 0.0577], ["N", "4e", 0.1157, 0.014, 0.782], ["N", "4e", 0.13, 0.6112, 0.207], ["N", "4e", 0.2308, 0.0787, 0.438], ["N", "4e", 0.2741, 0.1648, 0.5429]], "relaxed_in": "r²SCAN+rVV10", "starting_structure": "a measured one from the Crystallography Open Database"}, "ground_state": {"method": "r²SCAN+rVV10", "program": "dft", "energy_above_hull_meV_per_atom": 495, "band_gap_eV": 2.97, "magnetic_order": "none"}, "notes_on_the_results": {"notes": ["With 2% less and more volume (steps of 0.02 in ln V), and the shape and atoms relaxed, the pressure changes by +0.34 and −0.28 GPa, which is a bulk modulus of 15.5 GPa. Each 1% of volume changes a by 0.28%, b by 0.28% and c by 0.39%, and the angles too.", "The r²SCAN+rVV10 gap changes by −14 meV when squeezed and by +14 meV when stretched, so dE/d ln V is 0.70 eV and dE/dP is −45.1 meV per GPa.", "The least direct gap changes by −11 meV when squeezed and by +11 meV when stretched, so its dE/d ln V is 0.55 eV and its dE/dP is −35.5 meV per GPa.", "A slope of under 1 eV in the volume is within the method's error, so even its sign is unsure.", "The remaining notes are on the crystal's structure and ground state.", "Its volume ends 6% smaller than in the measured structure from which it began. The calculation leaves out thermal and zero-point expansion."]}, "run_times": {"this_property": ["r²SCAN+rVV10 relaxation in a fixed cell, 9 runs (56 atoms, 72 k-points): from 11 s (2 steps) to 87 s (10 steps) on 16 vCPUs, summing to 7.9 min.", "r²SCAN+rVV10 single point with band energies, 3 runs (56 atoms): from 14 s to 16 s (both of those: 24 k-points, bands at 31 k-points) on 16 vCPUs (Intel Xeon), summing to 44 s.", "Together these used 2.3 vCPU-hours."]}}